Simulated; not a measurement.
{"formula": "MgCu5Ge2", "space_group": "P4/mmm", "property": "plasma frequency and Fermi velocity", "method": {"name": "r²SCAN", "program": "The DFT code and BoltzTraP2 26.3.1", "known_error": "In our tests on 28 metals, its plasma frequencies missed the measured ones by 13% in the median and were mostly too high, most of all in the magnets Fe and FeSn, at 1.7 and 2.6 times the measured."}, "notes": ["BoltzTraP2 interpolated the bands from 450 irreducible k-points. The sums over the Fermi surface are at 300 K, without spin–orbit coupling. The plasma frequency is Drude's, unscreened. All electrons are taken to have one mean free path λ, which isn't calculated. Correlations that make electrons heavier are left out."], "structure": {"cell": {"a": 4.059, "c": 6.456}, "sites": [["Mg", "1a", 0, 0, 0], ["Cu", "1d", 0.5, 0.5, 0.5], ["Cu", "4i", 0, 0.5, 0.2679], ["Ge", "1b", 0, 0, 0.5], ["Ge", "1c", 0.5, 0.5, 0]], "relaxed_in": "r²SCAN", "starting_structure": "a calculated one from the Open Quantum Materials Database"}, "values": {"plasma_frequency_eV": 5.85, "rms_fermi_velocity_1e5_m_per_s": 9.36, "resistivity_times_mean_free_path_1e-16_ohm_m2": 14.1, "lowest_plasma_frequency_eV": 5.72, "highest_plasma_frequency_eV": 6.1, "resistivity_times_mean_free_path_along_best_axis_1e-16_ohm_m2": 13.0, "resistivity_times_mean_free_path_along_worst_axis_1e-16_ohm_m2": 14.7}, "ground_state": {"method": "r²SCAN", "program": "dft", "energy_above_hull_meV_per_atom": 109, "magnetic_order": "none"}, "notes_on_the_results": {"notes": ["The plasma frequency is 5.72 eV in the ab plane and 6.10 along c, with a root mean square of 5.85. On their own k-mesh, these sums have 0.20 states per eV and atom at the Fermi level.", "The resistivity times λ is 14.7 × 10⁻¹⁶ Ω m² in the ab plane and 13.0 along c, with a harmonic mean of 14.1."]}, "run_times": {"this_property": ["r²SCAN single point with band energies, 2 runs (8 atoms, 392 k-points): 20 s (bands at 75 k-points) and 24 s (bands at 180 k-points) on 4 vCPUs (Intel Xeon).", "r²SCAN single point with band energies, 3 runs (8 atoms, 392 k-points): from 6 s (bands at 450 k-points) to 10 s (bands at 320 k-points) on 16 vCPUs (AMD EPYC), summing to 24 s.", "BoltzTraP2, band interpolation and Boltzmann transport, 3 runs (8 atoms, 7 bands): from 8 s (450 irreducible k-points) to 11 s (180 irreducible k-points) on 4 vCPUs (AMD EPYC), summing to 28 s.", "Together these used 11 vCPU-minutes."]}}